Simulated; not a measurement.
{"formula": "Ca3(BH4)3(BO3)", "space_group": "Cmc2_1", "property": "second-order optical susceptibility", "method": {"name": "r²SCAN perturbation theory to third order, for the electrons at low frequency with the ions held", "program": "The DFT code, with our own scripts for the figures over directions", "known_error": "In our tests on 17 crystals with gaps over 1.5 eV in r²SCAN, a main entry was typically 15% from the one measured with infrared light and at worst 3 times it, in NaNO₂, and small entries were far rougher."}, "notes": ["The response has local fields but no excitons, and keeps r²SCAN's own gap, which is about 5.2 eV on its k-mesh, though a mesh can miss the band edges.", "d is half of χ⁽²⁾, in Voigt's notation with x, y and z along a, b and c. Symmetry, and Kleinman's at low frequency, gives the entries that aren't listed, and all change sign in the inverted crystal.", "A powder's d is Kurtz and Perry's root mean square over orientations, which ignores phase matching. The largest d is a size, without its sign.", "Miller's ratio is the powder's d over the cube of the mean linear susceptibility.", "The groups that contain hydrogen are held in one orientation here. In a real crystal such groups often turn or are disordered, which can average their share of the effect away.", "A direction in square brackets is a lattice vector's.", "The remaining notes are on the crystal's structure and ground state.", "The gap in r²SCAN is typically 20 to 30% too narrow, by our tests."], "values": {"powder_d_pm_per_V": 0.45, "largest_d_with_pump_and_harmonic_polarised_alike_pm_per_V": 0.73, "light_polarised_for_that_d": "along [201]", "d_pm_per_V": {"d31": 0.68, "d33": -0.34, "d32": -0.26}, "refractive_indices_for_light_polarised": {"along a": 1.698, "along b": 1.68, "along c": 1.69}, "miller_ratio_pm_per_V": 0.071}, "structure": {"cell": {"a": 8.937, "b": 7.999, "c": 11.748}, "sites": [["Ca", "4a", 0, 0.0793, 0], ["Ca", "8b", 0.2318, 0.2217, 0.2684], ["H", "4a", 0, 0.3508, 0.7928], ["H", "4a", 0, 0.4105, 0.3339], ["H", "8b", 0.1088, 0.4879, 0.1932], ["H", "8b", 0.1245, 0.2405, 0.4523], ["H", "8b", 0.1623, 0.3356, 0.979], ["H", "8b", 0.1799, 0.1238, 0.5945], ["H", "8b", 0.2442, 0.3575, 0.5643], ["B", "4a", 0, -0.001, 0.7758], ["B", "4a", 0, 0.4931, 0.754], ["B", "8b", 0.2235, 0.2213, 0.5216], ["O", "4a", 0, 0.1233, 0.1932], ["O", "8b", 0.1329, 0.0485, 0.8241]], "relaxed_in": "r²SCAN", "starting_structure": "a calculated one from the Materials Project"}, "ground_state": {"method": "r²SCAN", "program": "dft", "energy_above_hull_meV_per_atom": 0, "magnetic_order": "none"}, "run_times": {"this_property": ["r²SCAN DFPT Raman tensors and χ⁽²⁾ with their ground state (44 atoms, 18 k-points, 32-point k-mesh for the density and further k-points of its own for the field's response): 79 s on 16 vCPUs (AMD EPYC)."]}}